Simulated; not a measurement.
{"formula": "LiNd4Ge4", "space_group": "Pnma", "property": "Bader charges", "method": {"name": "r²SCAN, with Bader's analysis of the density", "program": "our DFT code", "known_error": "In our tests on ten compounds of lanthanides with 4f in the core, our DFT code's charge on the lanthanide was 0.03 to 0.08 e higher than VASP's, and no other element's differed by more."}, "notes": ["Sites are numbered by element in the order of the structure's list, and are given only where an element's atoms differ by 0.05 e or more.", "A Bader charge is not an oxidation state: in a salt it's usually smaller, and in an alloy it also counts how the atoms share the space.", "Our own script averages the atoms' charges, and gives any maximum of the density on a bond between two like atoms of a non-metal or metalloid to those atoms.", "Electrons between the atoms, as in an electride, count as an atom's unless the density has a maximum there.", "The remaining notes are on the crystal's structure and ground state.", "Nd is calculated as trivalent, with its 4f electrons held in the core, so their moment and levels are left out. Its PAW file is pslibrary's, regenerated with an added f projector that was set by agreement with VASP."], "values": {"mean_charges_e": {"Li": 0.86, "Nd": 1.4, "Ge": -1.62}, "charges_of_unlike_sites_e": {"Nd1": 1.43, "Nd2": 1.37, "Ge1": -1.66, "Ge2": -1.61, "Ge3": -1.59}, "mean_basin_volumes_Å3": {"Li": 4.1, "Nd": 22.7, "Ge": 32.7}}, "structure": {"cell": {"a": 7.438, "b": 15.223, "c": 7.984}, "sites": [["Li", "4c", 0.1603, 0.25, 0.0322], ["Nd", "8d", 0.0267, 0.6019, 0.6898], ["Nd", "8d", 0.1756, 0.6277, 0.1797], ["Ge", "4c", 0.0155, 0.25, 0.5808], ["Ge", "4c", 0.2696, 0.25, 0.3695], ["Ge", "8d", 0.1567, 0.0361, 0.9684]], "relaxed_in": "r²SCAN", "starting_structure": "a calculated one from the Materials Project"}, "ground_state": {"method": "r²SCAN", "program": "our DFT code", "energy_above_hull_meV_per_atom": 0, "magnetic_order_without_4f_moments": "none"}, "run_times": {"this_property": ["Our DFT code, r²SCAN single point with Bader charges (36 atoms, 100 k-points): 49 s on 16 vCPUs (AMD EPYC)."]}}